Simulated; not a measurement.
{"formula": "SrCaGe2N4", "space_group": "I-4", "property": "elastic stiffness", "method": {"name": "r²SCAN, from the stresses under strains of about 1% with the atoms relaxed, at 0 K", "program": "dft", "known_error": "In our tests of r²SCAN on semiconductors and insulators without moments, the bulk modulus was typically 6% from the measured one (167 crystals), and the shear modulus 4%, mostly too high (57)."}, "notes": ["The constants are the independent ones, in Voigt's notation, with x along a and y in the plane of a and b.", "The first three moduli are a polycrystal's, as Hill's means of Reuss's and Voigt's bounds, and they give the sound speeds and the Debye temperature. The hydrostatic bulk modulus is a single crystal's, in the limit of zero pressure. The minimum conductivity is Cahill's estimate of what vibrations alone would carry in the same solid fully disordered, at high temperature, and isn't the crystal's.", "An elastically stable crystal can still have unstable vibrations.", "The remaining notes are on the crystal's structure and ground state.", "The gap in r²SCAN is typically 20 to 30% too narrow, by our tests."], "values": {"bulk_modulus_GPa": 123, "shear_modulus_GPa": 61.7, "young_modulus_GPa": 159, "poisson_ratio": 0.29, "elastically_stable": true, "elastic_constants_GPa": {"C11": 288, "C12": 75.5, "C13": 90.8, "C33": 119, "C44": 82.0, "C66": 35.9, "C16": -5.4}, "density_g_per_cm3": 4.97, "hydrostatic_bulk_modulus_GPa": 112, "bulk_modulus_bounds_GPa": [112, 134], "shear_modulus_bounds_GPa": [54.3, 69.2], "universal_anisotropy_index": 1.6, "bulk_over_shear_modulus": 2.0, "young_moduli_along_x_y_z_GPa": [218, 218, 73.4], "linear_compressibilities_along_x_y_z_per_TPa": [1.04, 1.04, 6.83], "longitudinal_sound_speed_km_per_s": 6.43, "transverse_sound_speed_km_per_s": 3.53, "mean_sound_speed_km_per_s": 3.93, "debye_temperature_K": 489, "minimum_lattice_thermal_conductivity_W_per_m_K": 1.3}, "structure": {"cell": {"a": 5.532, "c": 7.189}, "sites": [["Sr", "2a", 0, 0, 0], ["Ca", "2c", 0, 0.5, 0.25], ["Ge", "2b", 0, 0, 0.5], ["Ge", "2d", 0, 0.5, 0.75], ["N", "8g", 0.1602, 0.2419, 0.6326]], "relaxed_in": "r²SCAN", "starting_structure": "a calculated one from the Open Quantum Materials Database"}, "ground_state": {"method": "r²SCAN", "program": "dft", "energy_above_hull_meV_per_atom": 27, "magnetic_order": "none"}, "run_times": {"this_property": ["r²SCAN relaxation in a fixed cell for the elastic constants, 4 runs (8 atoms, 192 k-points, 5 steps): 11 to 19 s each on 16 vCPUs (AMD EPYC), summing to 63 s.", "r²SCAN relaxation in a fixed cell for the elastic constants (8 atoms, 192 k-points, 1 step): 9 s on 4 vCPUs (AMD EPYC).", "Together these used 17 vCPU-minutes."]}}